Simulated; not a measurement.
{"formula": "GdSeCl", "space_group": "Pmmn", "property": "magnetocrystalline anisotropy and orbital moments", "method": {"name": "r²SCAN with spin–orbit coupling, in the projected form, by second variation, and then self-consistently", "program": "dft", "known_error": "On insulators of Gd and Eu in our tests, the results that passed our checks missed the measured anisotropy by up to 0.4 meV for each such atom. r²SCAN has no unique form for spins that can tilt. On 60 random magnets with small cells, in the DFT code but with older PAW data and coarser k-meshes, the spin–orbit part in its multicollinear form, which we trust less, differed from the projected form's by a median of 21%, and had the other sign for 6."}, "notes": ["A half-filled f shell has next to no orbital moment, so its own anisotropy is small. In our tests on gadolinium and on compounds of it and of europium, the results that passed our checks missed the measured anisotropy by up to 0.4 meV for each such atom in insulators, in r²SCAN, and by up to 1.8 in metals, in PBEsol.", "The anisotropy is for 0 K, and includes the dipolar energy. We haven't tested the orbital moments against measurements.", "The remaining notes are on the crystal's structure and ground state.", "The gap in r²SCAN+rVV10 is typically 20 to 30% too narrow, by our tests.", "r²SCAN+rVV10 can choose the wrong magnetic order, or give one to a crystal that really has none."], "caution": "The crystal's structure or ground state is in some doubt; see the notes after the results.", "structure": {"origin_choice": 2, "cell": {"a": 4.112, "b": 5.642, "c": 7.548}, "sites": [["Gd", "2a", 0.25, 0.25, 0.1623], ["Se", "2b", 0.25, 0.75, 0.1079], ["Cl", "2b", 0.25, 0.75, 0.607]], "relaxed_in": "r²SCAN+rVV10", "starting_structure": "a calculated one, made by putting other elements into a structure from the Materials Project or the Crystallography Open Database and relaxing it with the learned potential PET-OMat"}, "values": {"anisotropy_constant_MJ_per_m3": 0.25, "anisotropy_energy_meV_per_magnetic_atom": 0.14, "easy_axis": "c", "hard_axis": "[1 −0.86 0]", "direction_is_clear_of_the_known_error": false, "orbital_moments_μB": {"spins along c": {"Gd": 0.021}, "spins along [1 0.62 0]": {"Gd": 0.019}}}, "ground_state": {"method": "r²SCAN+rVV10", "program": "dft", "energy_above_hull_meV_per_atom": 40, "magnetic_order": "antiferromagnetic"}, "notes_on_the_results": {"notes": ["In the calculated order, spins are opposed in all of the Gd–Gd pairs at 4.11 Å and in half at 4.26 Å. The real crystal's pattern can be another.", "Spin–orbit coupling is added to the collinear state by second variation, and then self-consistently. In r²SCAN the spin moments within atomic spheres are Gd ±6.95 μB. Without spin–orbit coupling, and on a rough k-mesh, the gap is about 2.6 eV. With the coupling, the narrowest in the self-consistent runs is 2.30 eV.", "The easiest direction comes out as c. Spins along [1 0.62 0] cost 0.136 meV per magnetic atom more, and along [1 −0.86 0], the hardest, 0.252. The barrier between the first two is K = 0.249 MJ/m³, to within about 0.010 from the k-points and their smearing. K is less than semilocal functionals can miss by for half-filled f shells, so which direction is easier isn't settled. The order has less symmetry than the crystal, and these directions are for one of its domains.", "In meV per magnetic atom, the energy along [1 0.62 0] less that along c is made of +0.132 from spin–orbit coupling in second variation, −0.005 from making it self-consistent and +0.009 from the dipolar fields between the atoms (without a sample's shape). Half the change in each element's spin–orbit energy is Gd +0.093, Se +0.033, Cl −0.002. That splits what two elements cause together equally between them, and would add up to the first part if second order were exact.", "Orbital moments are means over a site's atoms, projected on orthogonalised (Löwdin) atomic orbitals, in second variation, and positive where parallel to the atom's spin.", "The dipolar part is summed over the spin density of the run without spin–orbit coupling. It leaves out each atom's field on itself, taking an atom to be all the points that lie nearest to it.", "In its projected form, r²SCAN sees the spin density only along the direction that is being tested, so a tilt of the spins away from that direction has no exchange field.", "The finest k-mesh has 288 points, with a smearing of 0.05 eV. The directions are compared by their free energies at that smearing. The PAW data and the cutoff, of 495 eV, are the defaults of the DFT code.", "The remaining notes are on the crystal's structure and ground state.", "Another structure of this formula, one built by analogy with a form of LaSeCl, in space group Pnma, lies 19 meV per atom below the crystal."]}, "run_times": {"this_property": ["r²SCAN single point (12 atoms, 36 k-points, spin-polarised): 6 s on 16 vCPUs (Intel Xeon).", "NumPy and SciPy, dipolar sum over the spin density: 3 s on 16 vCPUs (Intel Xeon).", "r²SCAN single point with force-theorem magnetic anisotropy, continued from the converged state, 2 runs (12 atoms, 36 k-points, spin-polarised): 20 s and 64 s (288-point k-mesh for the non-self-consistent bands) on 16 vCPUs (Intel Xeon).", "r²SCAN+SOC single point, 4 runs (12 atoms, 288 k-points, non-collinear): 2.1 to 2.2 min each on 16 vCPUs (Intel Xeon), summing to 8.8 min.", "Together these used 2.8 vCPU-hours."]}}